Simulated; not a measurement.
{"formula": "BaCuAsS4", "space_group": "I-4", "property": "infrared spectrum", "method": {"name": "r²SCAN+rVV10, from the harmonic vibrations at Γ and the Born charges, with the response to a field in r²SCAN", "program": "dft", "known_error": "In our tests of r²SCAN on 200 measured infrared and Raman lines of 41 crystals, half of the frequencies were within 1.6% and nine in ten within 7%, soft ones worst, but no intensity was compared with a measurement."}, "notes": ["By symmetry, the optical modes are 3A, seen in Raman spectra alone; and 5B + 5E, seen in both Raman and infrared spectra.", "Only a few kinds of bond are examined in naming a mode's motion, so it may also stretch others.", "The lines are at their harmonic, transverse frequencies. Stability away from Γ wasn't calculated. Intensities are areas, averaged over directions and for a mole of the formula as it's written. A relative one has the largest as 100, and is null where symmetry forbids the line. Brackets give the direction of the field that is absorbed. Only the main shares of the kinetic energy are given.", "The remaining notes are on the crystal's structure and ground state.", "r²SCAN+rVV10 puts Cu's and Ag's filled d levels too high, so such a compound's gap is typically 0.6 to 1.1 eV too narrow, and can close."], "values": {"infrared_active_lines": 10, "strongest_line_cm-1": 287, "its_intensity_km_per_mol": 754, "total_intensity_km_per_mol": 1491, "highest_polar_longitudinal_frequency_cm-1": 389, "lines": [{"frequency_cm-1": 60, "symmetry": "E (⊥ c)", "relative_intensity": 9, "raman_active": true, "kinetic_energy": "S 71%"}, {"frequency_cm-1": 70, "symmetry": "B (∥ c)", "relative_intensity": 4, "raman_active": true, "kinetic_energy": "Ba 61%, Cu 23%"}, {"frequency_cm-1": 102, "symmetry": "E (⊥ c)", "relative_intensity": 4, "raman_active": true, "kinetic_energy": "Ba 41%, Cu 32%"}, {"frequency_cm-1": 120, "symmetry": "A", "relative_intensity": null, "raman_active": true, "kinetic_energy": "S 100%"}, {"frequency_cm-1": 131, "symmetry": "B (∥ c)", "relative_intensity": 4, "raman_active": true, "kinetic_energy": "Cu 56%, As 22%, S 19%"}, {"frequency_cm-1": 165, "symmetry": "B (∥ c)", "relative_intensity": 7, "raman_active": true, "kinetic_energy": "S 74%, As 24%"}, {"frequency_cm-1": 170, "symmetry": "E (⊥ c)", "relative_intensity": 11, "raman_active": true, "kinetic_energy": "S 45%, Cu 28%, As 17%"}, {"frequency_cm-1": 244, "symmetry": "A", "relative_intensity": null, "raman_active": true, "kinetic_energy": "S 100%"}, {"frequency_cm-1": 287, "symmetry": "E (⊥ c)", "relative_intensity": 100, "raman_active": true, "kinetic_energy": "S 68%, As 19%", "motion": "stretches Cu–S"}, {"frequency_cm-1": 306, "symmetry": "B (∥ c)", "relative_intensity": 14, "raman_active": true, "kinetic_energy": "S 90%"}, {"frequency_cm-1": 358, "symmetry": "A", "relative_intensity": null, "raman_active": true, "kinetic_energy": "S 100%", "motion": "stretches As–S and Cu–S"}, {"frequency_cm-1": 360, "symmetry": "B (∥ c)", "relative_intensity": 13, "raman_active": true, "kinetic_energy": "S 77%, As 22%", "motion": "stretches As–S"}, {"frequency_cm-1": 381, "symmetry": "E (⊥ c)", "relative_intensity": 30, "raman_active": true, "kinetic_energy": "S 72%, As 27%", "motion": "stretches As–S"}]}, "structure": {"cell": {"a": 6.86, "c": 7.837}, "sites": [["Ba", "2a", 0, 0, 0], ["Cu", "2b", 0, 0, 0.5], ["As", "2c", 0, 0.5, 0.25], ["S", "8g", 0.1514, 0.2479, 0.3664]], "relaxed_in": "r²SCAN+rVV10", "starting_structure": "a calculated one from the Alexandria database"}, "ground_state": {"method": "r²SCAN+rVV10", "program": "dft", "energy_above_hull_meV_per_atom": 115, "magnetic_order": "none"}, "notes_on_the_results": {"notes": ["The Born charges, as means over directions and each element's atoms, are 2.62 for Ba, 0.55 for Cu, 2.64 for As and −1.45 for S. A line's dipole needn't follow from the mean Born charges, since their principal values run from 1.80 to 3.05 for As and from −2.22 to −0.86 for S."]}, "run_times": {"this_property": ["r²SCAN+rVV10 finite-difference Γ-point phonons with their ground state (7 atoms, 5×5×5 k-mesh): 82 s on 16 vCPUs (Intel Xeon).", "r²SCAN DFPT permittivity and Born charges with their ground state (7 atoms, 5×5×5 k-mesh, further k-points of its own for the field's response): 11 s on 16 vCPUs (AMD EPYC).", "Together these used 25 vCPU-minutes."]}}